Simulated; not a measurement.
{"formula": "CaTa2O6", "space_group": "Pnma", "property": "Seebeck coefficient against doping and temperature", "of": {"carriers": "holes"}, "method": {"name": "Boltzmann equation at a constant relaxation time, on HSE06's bands with spin–orbit coupling, as our own script fitted them to its levels and r²SCAN's", "program": "The DFT code and BoltzTraP2 26.3.1", "known_error": "In our only tests with gaps over 1 eV in r²SCAN, on three oxides and TiCoSb, whose gaps reach 2.2 eV, it fell short of all 14 measured coefficients, typically by a third. Our checks add no k-points between the lines that a note describes, so a value can occasionally be off by several times what they show, above all where many bands cross near an edge, as in a supercell."}, "notes": ["Each mass is that of one parabolic band with as many holes and the same conductivity or Seebeck coefficient.", "The values without an axis are for grains of all orientations side by side.", "While one sign of carrier conducts, the coefficient depends on how the relaxation time changes with energy, and not on its length. The second set of values has scattering in proportion to the density of states, which in doped crystals missed measurements by more, nearly always falling short, and sometimes had the wrong sign.", "Doping only moves the Fermi level in the static crystal's bands, which is crude at 10²¹ per cm³. Phonon drag and polarons are left out, and whether the crystal can be so doped or so heated isn't calculated.", "The remaining notes are on the crystal's structure and ground state.", "In a wide-gap oxide of Ti, V, Nb, Ta, Mo or W, the gap in r²SCAN is typically 0 to 15% below the measured edge of absorption, by our tests."], "caution": "Some of these results are doubtful; see the notes after them.", "structure": {"cell": {"a": 11.095, "b": 7.505, "c": 5.362}, "sites": [["Ca", "4c", 0.0418, 0.25, 0.0417], ["Ta", "8d", 0.1412, 0.5056, 0.5378], ["O", "4c", 0.1448, 0.25, 0.4479], ["O", "4c", 0.378, 0.25, 0.1629], ["O", "8d", 0.024, 0.5406, 0.2711], ["O", "8d", 0.2123, 0.061, 0.8702]], "relaxed_in": "r²SCAN", "starting_structure": "a measured one from the Crystallography Open Database"}, "values": {"net_doping_per_cm3": [1e+18, 1e+19, 1e+20, 1e+21], "seebeck_coefficient_microvolt_per_K": {"300 K": [749, 551, 354, 170], "600 K": [850, 652, 454, 261], "900 K": [902, 703, 505, 309]}, "seebeck_coefficient_with_scattering_by_density_of_states_microvolt_per_K": {"300 K": [682, 483, 287, 105], "600 K": [798, 600, 402, 214], "900 K": [865, 666, 468, 276]}, "seebeck_coefficient_by_axis_microvolt_per_K": {"a": {"300 K": [719, 521, 324, 141], "600 K": [825, 626, 429, 238], "900 K": [null, null, null, null]}, "b": {"300 K": [769, 571, 374, 186], "600 K": [868, 669, 472, 278], "900 K": [915, 717, 518, 322]}, "c": {"300 K": [738, 540, 344, 159], "600 K": [824, 626, 428, 233], "900 K": [872, 674, 476, 279]}}, "conductivity_over_relaxation_time_1e18_per_ohm_m_s": {"300 K": [0.0042, 0.042, 0.41, 3.4], "600 K": [0.0025, 0.025, 0.25, 2.4], "900 K": [0.0021, 0.021, 0.21, 2.0]}, "conductivity_over_relaxation_time_by_axis_1e18_per_ohm_m_s": {"a": {"300 K": [0.0033, 0.033, 0.32, 2.4], "600 K": [0.0016, 0.016, 0.16, 1.4], "900 K": [null, null, null, null]}, "b": {"300 K": [0.0065, 0.065, 0.64, 5.7], "600 K": [0.0046, 0.046, 0.46, 4.4], "900 K": [0.0041, 0.041, 0.41, 4.0]}, "c": {"300 K": [0.0027, 0.027, 0.27, 2.2], "600 K": [0.0014, 0.014, 0.14, 1.3], "900 K": [0.001, 0.01, 0.1, 0.98]}}, "fermi_level_below_the_valence_band_top_eV": {"300 K": [-0.17, -0.11, -0.05, 0.02], "600 K": [-0.4, -0.28, -0.16, -0.04], "900 K": [-0.65, -0.47, -0.29, -0.11]}, "conductivity_mass_in_electron_masses": {"300 K": [6.7, 6.8, 6.9, 8.2], "600 K": [11, 11, 11, 12], "900 K": [13, 13, 13, 14]}, "seebeck_mass_in_electron_masses": {"300 K": [7.3, 7.3, 7.3, 7.4], "600 K": [7.9, 7.9, 7.9, 8.0], "900 K": [7.9, 7.9, 7.9, 7.9]}, "highest_power_factor_over_relaxation_time_1e10_W_per_m_K2_s": {"300 K": 9.9, "600 K": 16, "900 K": 19}, "doping_at_that_power_factor_per_cm3": {"300 K": 9e+20, "600 K": 1e+21, "900 K": 1e+21}, "seebeck_coefficient_at_that_power_factor_microvolt_per_K": {"300 K": 176, "600 K": 261, "900 K": 309}, "gap_of_these_bands_eV": 5.13}, "ground_state": {"method": "r²SCAN", "program": "dft", "energy_above_hull_meV_per_atom": 0, "magnetic_order": "none"}, "notes_on_the_results": {"notes": ["The holes are so heavy that they may hop rather than move in bands, which the calculation assumes.", "The bands are r²SCAN's, corrected by a fit to HSE06's own levels at 36 k-points. Near the edges the fit misses a point that is left out of it by about 4 meV, on average.", "The bands have a gap of 5.13 eV, against a gap of 4.06 eV in r²SCAN with spin–orbit coupling.", "Within 0.3 eV of their top, the valence bands have maxima at Γ (one valley), at a point near k = (0.5, 0.31, 0) (2 valleys, 0.05 eV lower), at a point near k = (0, 0.33, 0.26) (4 valleys, 0.07 eV lower), at a point near k = (0, 0.5, 0.1) (one valley, 0.10 eV lower) and further off at other points. Here k is in the reciprocal axes of the conventional cell. Valleys with a barrier of under 15 meV between them count as one. Where two bands cross, the interpolation can make the crossing look like a valley.", "The sums count the calculated bands' states within 1.2 eV of the band edges, with BoltzTraP2's limit on the Fermi function's argument (fd._FD_XMAX) set to 60. For the second set, our script finds the mean squared velocity at each energy in bins of 0.005 meV, on up to eight randomly shifted k-meshes.", "BoltzTraP2 interpolated the bands from 252 k-points that symmetry leaves distinct, and misses further points near the edges by about 2 meV. The crystal's lattice planes lie up to 11.1 Å apart, so each k-point near a band edge was put on a line of 12 across the zone, at right angles to those planes. As a check, the sums were repeated with lines of half as many, and with a Fourier series that is smoother from one line to the next, each time with other random shifts. That changes the given tables of Seebeck coefficients and conductivities by 5% or less, with a coefficient's size taken as at least 86 μV/K and at most 500. Any that it changes by over 5%, or doesn't give, is null, as is an axis's coefficient wherever its conductivity is. So is any mass or power factor that rests on one, or itself changes by over 10%, or whose best doping isn't settled.", "The highest power factor is sought among the dopings of 10¹⁷ to 10²¹ per cm³ that give the coefficient the carriers' own sign, and leave the Fermi level within 0.5 eV of the gap. At 600 and 900 K it is still rising at one of those limits."]}, "run_times": {"this_property": ["r²SCAN+SOC single point with band energies, 9 runs (36 atoms, 24 k-points): from 26 s (bands at 6 k-points) to 2.1 min (bands at 50 k-points) on 16 vCPUs, summing to 10 min.", "Gaussian-process model of a hybrid's correction to the bands, 3 runs: 1 to 2 s each on 4 vCPUs (Intel Xeon), summing to 5 s.", "HSE06+SOC single point with band energies, 5 runs (36 atoms, 12 k-points, bands at 6 k-points, light settings): 2.2 to 3.3 min each on 32 vCPUs (AMD EPYC), summing to 14 min.", "BoltzTraP2, band interpolation and Boltzmann transport, 3 runs (36 atoms, 34 bands): from 81 s to 93 s (both of those: 252 irreducible k-points) on 4 vCPUs (AMD EPYC), summing to 4.3 min.", "BoltzTraP2, band interpolation and search for valleys (36 atoms, 34 bands, 108 irreducible k-points): 5 s on 4 vCPUs (AMD EPYC).", "Together these used 10 vCPU-hours."]}}